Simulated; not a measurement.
{"reaction": "[Cu(H₂O)₆]²⁺ + NO₃⁻ ⇌ [Cu(NO₃)(H₂O)₅]⁺ + H₂O", "what": "Binding of NO₃⁻, to give Cu(II) with 1 × nitrate, at a net charge of +1", "ligand": {"name": "nitrate", "as_a_neutral_molecule": "HNO₃", "SMILES_without_its_movable_protons,_and_with_its_donors_numbered": "[O-:1][N+]([O-:2])=[O:3]"}, "about": "An equilibrium in water at 25 °C and infinite dilution, of the sort that decides what wet etches, cleans and polishes dissolve and keep in solution. A complex here has one central atom, and is given in its lowest form found, with whatever number of bound waters that has. Ions and ligands are crossed to fill series, so many of these species would really precipitate, polymerise or react further, or form too slowly to be seen, and none of that is considered.", "series": ["Binding of NO₃⁻, to give M(II) with 1 × nitrate, at a net charge of +1", "Binding of L, with a charge of −1, to give Cu(II) with 1 × L, at a net charge of +1", "Binding of NO₃⁻, to give Cu(II) with n × nitrate, at a net charge of +2 − n"], "method": {"solvent": "There are two models of the water, both inside a continuum. The fuller one gives each solute 12 explicit outer waters, beyond any that are bound to its centre. The other has no outer waters. The continuum has no hydrogen bonds, and hydrates small or highly charged ions too weakly, so without outer waters a reaction that neutralises charge is often too favourable by many powers of ten.", "structures": "The learned potential OrbMol-v2, with a cheap continuum and corrections from DFT, searched the number of bound waters, the donors, the protons' places, the shape and the conformation. The lowest forms were then relaxed in B3LYP-D4 by PySCF, in C-PCM water with SMD's radii, with def2-SVP on H to F, def2-TZVP on heavier atoms (less the main groups' f functions), and diffuse functions on N, chalcogens and halogens. They were ranked by their free energy in ωB97M-V, the main method, less 8 kJ/mol for each bound water, which is our estimate of its gain from outer waters. The lowest was given outer waters, as were any close second and any likely form with one or two more bound waters, which may last only among outer ones. The lowest of those was then taken, by that method and the potential's vibrations, or by DFT's own where those were in doubt. It's used in every method. The model with no outer waters uses the form from which that cluster was begun, which needn't be its own lowest. Except under its clusters, a species is described below as it is with no outer waters.", "outer_waters": "The learned potential searched about 250 arrangements of the outer waters on that form, and B3LYP-D4 relaxed the whole of the likeliest cluster in which the solute keeps its protons and ligands. Its vibrations are from one-sided differences of DFT's forces, less the potential's estimate of their anharmonic error. A solute X has the chemical potential of X(H₂O)₁₂, less that of (H₂O)₁₂ at a twelfth of the liquid's concentration. One minimum so stands for the liquid's many arrangements. Bound waters may come off as it relaxes, which leaves more than 12 outer ones, and those further ones are subtracted at water's own chemical potential. The solute's conformation isn't searched again among the waters, so it may keep an inner hydrogen bond that they would really open. A free ligand, or an ion with only water's ligands, usually has the mean of two or three independent searches. Any CCSD(T) value with outer waters is ωB97M-V's, plus what CCSD(T) changes in the reaction without them, in which each proton is for this counted as H₃O⁺ less H₂O. There is none if a species has another form among the waters.", "free_energies": "All methods share the terms for nuclear motion: a rigid rotor with B3LYP-D4's unscaled harmonic vibrations, from differences of its forces, with Grimme's free-rotor entropy for modes under about 100 cm⁻¹. Small imaginary wavenumbers, which waters' nearly free turns often give, count as real. The terms include the spin's multiplicity and the symmetry number, which for a complex and its clusters is that of its donors on the nearest ideal polyhedron, halved if it's chiral and its ligand isn't. A linear complex has the whole molecule's, if that is larger. Other forms, conformers and orbital degeneracy aren't counted. Solutes are at 1 mol/L, and water is the pure liquid.", "energies": "Final energies are single points by PySCF, in the def2-TZVPD basis with density fitting, in SMD's continuum of water at 25 °C, with SMD18's radii for Br and I and at least 2 Å for each metal. Elements past Kr have def2's scalar-relativistic core potentials, and there is no other relativity, no spin–orbit coupling and no counterpoise correction. The second continuum is C-PCM, with 1.2 times the van der Waals radii (1.32 Å for H, and at least 2.4 Å for metals) and no surface tensions. The values in a vacuum are on the same structures. There most ions with two or more negative charges don't bind their last electrons, which only the basis holds in. Open shells are unrestricted. Several fillings of the centre's open shell were tried where its levels lie close.", "water": "With outer waters, a water molecule's chemical potential is the step from (H₂O)₁₂ to (H₂O)₁₃, by the means of about 16 searches of each. Without them, it's that of one molecule in the continuum, at 55.34 mol/L.", "properties": "Charges, spins and Wiberg's bond orders are of ωB97M-V's orbitals in SMD, in intrinsic atomic orbitals that are built on the free atoms' Hartree–Fock orbitals. The frontier levels are that calculation's too, where the lowest empty one is often a diffuse state, and the dipole is about the centre of mass.", "tests": "Of 464 species that were searched again with twice the starts, 13 came out over 14 kJ/mol lower with outer waters, which is 2.5 powers of ten in a constant, and 13 as much higher. The largest fall was 25 kJ/mol. Of 925 searches of outer waters on ions that had several, 1 ended over 25 kJ/mol above their middle one, or the lower of two. Such a stray is left out, but wouldn't be noticed in a complex with a ligand, which nearly always has only one. In 189 reactions with no outer waters, ωB97M-V/def2-QZVPPD was 2.9 kJ/mol from the main method on average (4.2% of their free energies' mean size). In 189 reactions with no outer waters, ωB97M-V by Psi4 was 0.9 kJ/mol from the main method on average (1.3% of their free energies' mean size).", "runs": "The runs below include those on rival forms, whose warnings needn't apply to the forms that are used."}, "results": [{"model": "with 12 outer waters", "equation": "[Cu(H₂O)₆]²⁺ + NO₃⁻ ⇌ [Cu(NO₃)(H₂O)₅]⁺ + H₂O", "known_error": "Against 553 binding constants that were measured, or follow from measured constants, ωB97M-V's values with 12 outer waters were 2.5 powers of ten off on average (50% of their mean size), with a mean error of +1.8. The other methods' average misses were: PBE0-D3(BJ) 3.3, r²SCAN-D4 2.9, CCSD(T) 2.5 (on 131). Between like-charged cases that differ only in the ion or the ligand, the 2741 changes were off by 67% of their measured mean size, and 92% of the 1754 of a power of ten or more had the right sign. Within one oxidation state, the 2708 changes were off by 67% of their measured mean size, and 92% of the 1736 of a power of ten or more had the right sign. The check of ωB97M-V, whose marks were 2 powers of ten, 50% and 85%, was missed. For the 270 with a ligand that we class, like this one, as binding by one donor, the mean error was +0.3, with a standard deviation of 1.9. For the 137 with this case's charges, the mean error was +1.3, with a standard deviation of 2.0. For the 59 with this ion, the mean error was +2.8, with a standard deviation of 2.0. For the 27 with this ligand, the mean error was +0.6, with a standard deviation of 1.5.", "scatter": "Independent searches of one solute's outer waters scatter by about 6 kJ/mol, which here is a standard deviation of about 1.3 in the value.", "log₁₀ K of binding": {"ωB97M-V": 0.7, "PBE0-D3(BJ)": 1.8, "r²SCAN-D4": 1.8}, "agreement": "The 3 methods agree in sign, and span 1.1. They share the structures and the model of the water, whose errors aren't in that spread."}, {"model": "with no outer waters", "equation": "[Cu(H₂O)₆]²⁺ + NO₃⁻ ⇌ [Cu(NO₃)(H₂O)₅]⁺ + H₂O", "known_error": "Against 553 binding constants that were measured, or follow from measured constants, ωB97M-V's values with no outer waters were 9.3 powers of ten off on average (185% of their mean size), with a mean error of +9.3. The other methods' average misses were: PBE0-D3(BJ) 10.0, r²SCAN-D4 10.1, LC-ωPBE-D3(BJ) 10.4, CCSD(T) 9.1 (on 188). Between like-charged cases that differ only in the ion or the ligand, the 2741 changes were off by 121% of their measured mean size, and 93% of the 1754 of a power of ten or more had the right sign. Within one oxidation state, the 2708 changes were off by 120% of their measured mean size, and 93% of the 1736 of a power of ten or more had the right sign. The check of ωB97M-V, whose marks were 2 powers of ten, 50% and 85%, was missed. For the 270 with a ligand that we class, like this one, as binding by one donor, the mean error was +6.9, with a standard deviation of 5.1. For the 137 with this case's charges, the mean error was +7.7, with a standard deviation of 4.2. For the 59 with this ion, the mean error was +9.6, with a standard deviation of 5.4. For the 27 with this ligand, the mean error was +2.0, with a standard deviation of 1.7.", "log₁₀ K of binding": {"ωB97M-V": 2.1, "PBE0-D3(BJ)": 2.2, "r²SCAN-D4": 3.8, "LC-ωPBE-D3(BJ)": 1.8}, "agreement": "The 4 methods agree in sign, and span 2.0, or 95% of ωB97M-V's value. They share the structures and the model of the water, whose errors aren't in that spread.", "in_another_continuum": {"ωB97M-V in C-PCM": 4.4}}], "free_energy's_parts_kJ_per_mol": {"ωB97M-V energy in a vacuum": -768.6, "ωB97M-V SMD solvation": 744.1, "B3LYP-D4 nuclear motion, with spin and symmetry": 12.3, "total with no outer waters": -12.2, "ωB97M-V change to the model with outer waters": 8.3, "total with 12 outer waters": -3.9}, "species": [{"species": "[Cu(H₂O)₆]²⁺", "spin": "doublet", "spins_tried": ["doublet"], "ωB97M-V_⟨S²⟩": 0.751, "coordination_number": 6, "shape": "octahedral", "bonds_to_the_centre": [{"donor": "H₂O", "B3LYP-D4_lengths_Å": [2.022, 2.025, 2.027, 2.028, 2.302, 2.309], "ωB97M-V_bond_orders": [0.18, 0.18, 0.18, 0.18, 0.07, 0.07]}], "ωB97M-V_charges_e": {"Cu": 1.49, "H₂O, on average": 0.09}, "ωB97M-V_spin_on_the_centre": 0.81, "most_positive_proton": {"on": "O", "ωB97M-V_charge_e": 0.442, "B3LYP-D4_bond_length_Å": 0.973}, "ωB97M-V_levels_eV": {"highest filled": -11.1, "lowest empty": -1.126}, "ωB97M-V_dipole_D": 3.8, "ωB97M-V_SMD_solvation_energy_kJ_per_mol": -919.8, "B3LYP-D4_zero_point_energy_kJ_per_mol": 385.2, "B3LYP-D4_symmetric_stretch_of_the_bonds_to_the_centre_cm⁻¹": 373, "symmetry_number": 24, "searched": {"relaxations by the learned potential": 264, "constitutions ranked by DFT": 8, "forms that DFT began to relax": 6}, "other_forms": [{"form": "[Cu(H₂O)₅]²⁺", "spin": "doublet", "shape": "square pyramidal", "donors": {"H₂O": 5}, "free_energy_above_it_with_no_outer_waters_kJ_per_mol": {"ωB97M-V": 5.5, "PBE0-D3(BJ)": 2.9, "r²SCAN-D4": 5.8, "LC-ωPBE-D3(BJ)": -0.2}}, {"form": "[Cu(H₂O)₄]²⁺", "spin": "doublet", "shape": "square planar", "donors": {"H₂O": 4}, "free_energy_above_it_with_no_outer_waters_kJ_per_mol": {"ωB97M-V": 33.1, "PBE0-D3(BJ)": 29.0, "r²SCAN-D4": 35.6, "LC-ωPBE-D3(BJ)": 23.6}}], "its_clusters_with_outer_waters": [{"hydrogen_bonds_given_to_the_outer_waters": 12, "hydrogen_bonds_taken_from_them": 5, "ωB97M-V_charge_on_them_e": 0.58, "B3LYP-D4_bonds_to_the_centre_Å": {"H₂O": [2.018, 2.023, 2.03, 2.035, 2.403, 2.435]}, "ωB97M-V_chemical_potential_less_that_with_no_outer_waters_kJ_per_mol": -25.5}, {"hydrogen_bonds_given_to_the_outer_waters": 12, "hydrogen_bonds_taken_from_them": 4, "ωB97M-V_charge_on_them_e": 0.6, "B3LYP-D4_bonds_to_the_centre_Å": {"H₂O": [1.963, 1.994, 2.066, 2.082, 2.33, 2.508]}, "ωB97M-V_chemical_potential_less_that_with_no_outer_waters_kJ_per_mol": -27.8}, {"hydrogen_bonds_given_to_the_outer_waters": 12, "hydrogen_bonds_taken_from_them": 4, "ωB97M-V_charge_on_them_e": 0.62, "B3LYP-D4_bonds_to_the_centre_Å": {"H₂O": [2.004, 2.019, 2.022, 2.033, 2.425, 2.428]}, "ωB97M-V_chemical_potential_less_that_with_no_outer_waters_kJ_per_mol": -25.9}]}, {"species": "NO₃⁻", "spin": "singlet", "ωB97M-V_most_negative_donor's_charge_e": -0.6, "ωB97M-V_levels_eV": {"highest filled": -9.76, "lowest empty": 1.329}, "ωB97M-V_dipole_D": 0.0, "ωB97M-V_SMD_solvation_energy_kJ_per_mol": -255.6, "B3LYP-D4_zero_point_energy_kJ_per_mol": 36.6, "symmetry_number": 6, "searched": {"relaxations by the learned potential": 132, "constitutions ranked by DFT": 1, "forms that DFT began to relax": 1}, "its_clusters_with_outer_waters": [{"hydrogen_bonds_given_to_the_outer_waters": 0, "hydrogen_bonds_taken_from_them": 5, "ωB97M-V_charge_on_them_e": -0.22, "ωB97M-V_chemical_potential_less_that_with_no_outer_waters_kJ_per_mol": 8.0}, {"hydrogen_bonds_given_to_the_outer_waters": 0, "hydrogen_bonds_taken_from_them": 5, "ωB97M-V_charge_on_them_e": -0.22, "ωB97M-V_chemical_potential_less_that_with_no_outer_waters_kJ_per_mol": 6.3}, {"hydrogen_bonds_given_to_the_outer_waters": 0, "hydrogen_bonds_taken_from_them": 6, "ωB97M-V_charge_on_them_e": -0.24, "ωB97M-V_chemical_potential_less_that_with_no_outer_waters_kJ_per_mol": 8.5}]}, {"species": "[Cu(NO₃)(H₂O)₅]⁺", "spin": "doublet", "spins_tried": ["doublet"], "ωB97M-V_⟨S²⟩": 0.751, "coordination_number": 6, "shape": "octahedral", "opposite_each_other": ["H₂O and H₂O", "H₂O and H₂O", "H₂O and O of NO₃"], "bonds_to_the_centre": [{"donor": "O of NO₃", "B3LYP-D4_lengths_Å": [2.038], "ωB97M-V_bond_orders": [0.19]}, {"donor": "H₂O", "B3LYP-D4_lengths_Å": [2.0, 2.019, 2.048, 2.313, 2.323], "ωB97M-V_bond_orders": [0.2, 0.17, 0.16, 0.07, 0.07]}], "ωB97M-V_charges_e": {"Cu": 1.46, "NO₃": -0.81, "H₂O, on average": 0.07}, "ωB97M-V_spin_on_the_centre": 0.8, "most_positive_proton": {"on": "O", "ωB97M-V_charge_e": 0.442, "B3LYP-D4_bond_length_Å": 0.972}, "ωB97M-V_levels_eV": {"highest filled": -10.658, "lowest empty": -1.08}, "ωB97M-V_dipole_D": 19.65, "ωB97M-V_SMD_solvation_energy_kJ_per_mol": -400.5, "B3LYP-D4_zero_point_energy_kJ_per_mol": 362.8, "symmetry_number": 4, "searched": {"relaxations by the learned potential": 528, "constitutions ranked by DFT": 32, "forms that DFT began to relax": 11}, "other_forms": [{"form": "[Cu(NO₃)(H₂O)₄]⁺", "spin": "doublet", "shape": "square pyramidal", "donors": {"O of NO₃": 1, "H₂O": 4}, "free_energy_above_it_with_no_outer_waters_kJ_per_mol": {"ωB97M-V": 3.7, "PBE0-D3(BJ)": 0.6, "r²SCAN-D4": 3.3, "LC-ωPBE-D3(BJ)": -2.4}}, {"form": "[Cu(NO₃)(H₂O)₃]⁺", "spin": "doublet", "shape": "square pyramidal", "donors": {"O of NO₃": 2, "H₂O": 3}, "free_energy_above_it_with_no_outer_waters_kJ_per_mol": {"ωB97M-V": 10.9, "PBE0-D3(BJ)": 6.6, "r²SCAN-D4": 6.3, "LC-ωPBE-D3(BJ)": 1.8}}], "B3LYP-D4_harmonic_wavenumbers_cm⁻¹": "68i 27 46 63 72 80 93 103 116 130 133 142 148 153 168 183 209 213 233 303 308 314 334 367 402 409 419 511 514 632 649 674 732 761 821 833 1096 1317 1475 1573 1574 1575 1580 1589 3440 3734 3735 3763 3765 3774 3807 3808 3841 3843", "B3LYP-D4_atoms_Å": "Cu 0.000 0.000 0.000; O -0.005 1.359 -1.519; N -0.565 2.511 -1.525; O -0.692 3.088 -2.604; O -0.954 3.019 -0.458; O 0.088 1.406 1.419; O 2.312 -0.054 -0.038; O -0.011 -1.513 1.380; O 0.023 -1.395 -1.459; O -2.323 0.000 0.005; H -2.692 0.804 0.404; H -0.457 -1.124 -2.261; H -0.747 -1.447 2.012; H -0.445 1.193 2.203; H 2.723 0.185 0.808; H 0.796 -1.530 1.922; H 2.686 -0.922 -0.258; H -0.374 -2.241 -1.188; H -2.718 -0.728 0.510; H -0.339 2.186 0.990", "its_clusters_with_outer_waters": [{"hydrogen_bonds_given_to_the_outer_waters": 9, "hydrogen_bonds_taken_from_them": 5, "ωB97M-V_charge_on_them_e": 0.4, "B3LYP-D4_bonds_to_the_centre_Å": {"O of NO₃": [2.087], "H₂O": [1.999, 2.0, 2.058, 2.341, 2.344]}, "ωB97M-V_chemical_potential_less_that_with_no_outer_waters_kJ_per_mol": -19.5}], "the_first_cluster's_B3LYP-D4_atoms_Å": "Cu 0.000 0.000 0.000; O 0.295 1.053 -1.777; N 0.897 2.150 -1.980; O 1.300 2.396 -3.125; O 1.065 2.960 -1.049; O 0.093 1.656 1.116; O 2.338 -0.058 0.151; O -0.249 -1.174 1.672; O -0.040 -1.607 -1.190; O -2.304 0.300 -0.293; H -2.563 0.936 0.409; H -0.503 -1.460 -2.080; H -0.913 -0.820 2.326; H -0.828 1.918 1.426; H 2.534 -0.552 0.971; H 0.620 -1.231 2.155; H 2.645 -0.621 -0.589; H -0.464 -2.387 -0.757; H -2.808 -0.530 -0.112; H 0.407 2.348 0.487; O -3.495 4.308 2.821; H -4.442 4.231 3.022; H -3.100 4.648 3.639; O 2.190 -1.075 2.771; H 2.559 -1.656 3.452; H 2.132 -0.166 3.163; O 2.530 -1.592 -2.207; H 1.640 -1.832 -1.864; H 3.008 -2.428 -2.314; O -1.237 -3.394 0.458; H -0.993 -4.297 0.711; H -0.844 -2.787 1.128; O 1.432 -0.251 -4.445; H 1.915 -0.731 -3.736; H 1.392 0.669 -4.119; O -3.599 -2.073 0.224; H -4.212 -2.415 -0.445; H -2.838 -2.703 0.250; O -1.061 -1.202 -3.566; H -0.243 -0.837 -3.979; H -1.665 -0.429 -3.448; O 1.777 1.530 3.352; H 1.157 1.628 2.594; H 1.252 1.745 4.138; O -2.691 0.930 -2.926; H -2.623 0.769 -1.952; H -3.630 0.827 -3.137; O -4.351 -1.653 2.822; H -4.455 -2.507 3.268; H -4.160 -1.874 1.878; O -2.381 1.976 1.901; H -2.789 2.793 2.274; H -2.388 1.282 2.602; O -2.109 -0.278 3.399; H -2.935 -0.822 3.282; H -1.885 -0.321 4.341"}], "run_times": ["a search by a learned potential (OrbMol-v2, with a cheap continuum), with single points by B3LYP-D4 in C-PCM water in PySCF, 4 runs (3 to 20 atoms): 18 to 357 s each on 8 vCPUs (AMD EPYC).", "relaxation of the likeliest forms by B3LYP-D4 in C-PCM water, in PySCF, 3 runs (19 to 20 atoms): 326 to 791 s each on 8 vCPUs (AMD EPYC, Intel Xeon).", "a search by a learned potential (OrbMol-v2, with a cheap continuum), with single points and forces by B3LYP-D4 in C-PCM water in PySCF, 3 runs (19 to 20 atoms): 230 to 459 s each on 8 vCPUs (AMD EPYC).", "relaxation of the likeliest forms by B3LYP-D4 in C-PCM water, in PySCF, 2 runs (3 to 4 atoms): 17 to 21 s each on 4 vCPUs (AMD EPYC).", "vibrations by B3LYP-D4 in C-PCM water, in PySCF, 2 runs (3 to 4 atoms): 5 to 14 s each on 4 vCPUs (AMD EPYC, Intel Xeon).", "def2-TZVPD single points in PySCF, in four functionals in SMD water, and in ωB97M-V also in C-PCM and a vacuum, 10 runs (3 to 20 atoms): 11 to 907 s each on 4 vCPUs (AMD EPYC).", "vibrations by B3LYP-D4 in C-PCM water, in PySCF, 6 runs (13 to 20 atoms): 98 to 451 s each on 16 vCPUs (AMD EPYC, Intel Xeon).", "a search of outer waters by a learned potential (OrbMol-v2, with a cheap continuum), 7 runs (40 to 56 atoms): 620 to 1,218 s each on 32 vCPUs (AMD EPYC).", "relaxation with outer waters by B3LYP-D4 in C-PCM water, in PySCF, 6 runs (40 to 55 atoms): 320 to 1,263 s each on 16 vCPUs (AMD EPYC, Intel Xeon).", "vibrations with outer waters by B3LYP-D4 in C-PCM water, in PySCF, 16 runs (40 to 56 atoms): 1,091 to 2,171 s each on 32 vCPUs (AMD EPYC, Intel Xeon).", "def2-TZVPD single points in PySCF, in three functionals in SMD water, 3 runs (55 atoms): 1,244 to 1,498 s each on 16 vCPUs (AMD EPYC).", "def2-TZVPD single points in PySCF, in three functionals in SMD water, 3 runs (40 atoms): 1,095 to 1,129 s each on 8 vCPUs (Intel Xeon).", "relaxation with outer waters by B3LYP-D4 in C-PCM water, in PySCF (56 atoms): 1,097 s on 32 vCPUs (AMD EPYC).", "def2-TZVPD single points in PySCF, in three functionals in SMD water (56 atoms): 1,250 s on 32 vCPUs (AMD EPYC)."]}